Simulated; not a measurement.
{"film": "amorphous SnO₂", "defect": "one added H", "series": "Added H atoms in amorphous SnO₂, from site to site", "method": "Plane-wave PAW DFT in our DFT code, at the one k-point (¼, ¼, ¼) and at the film's own fixed lattice. r²SCAN found the structures, with the middle of a smooth cutoff at 330 eV in the searches and then at 540 eV. HSE06, DD-PBE0 and HISS are single points at those structures, at 510 eV. DD-PBE0 has 1/ε∞ = 0.259 of exact exchange, by the film's calculated ε∞, and HISS is a double range-separated hybrid. An even number of electrons was relaxed without spin, and then tested for a lower magnetic state in r²SCAN, but in the hybrids only at saddles with a narrow gap. \"HSE06, relaxed\" is no single point, but has each structure converged again in HSE06. At each charge DFT relaxed starting structures about the site, and for a full shell that stayed there a learned potential proposed more. The lowest form at the site was taken, which needn't be the lowest in the cell. Where hops were searched, it then settled, step by step, into any lower minimum that it reaches with its electrons kept, either over less than 0.2 eV or, if that minimum is no hop away, by a way no higher than its lowest hop. Values are for the settled form unless they say otherwise. H was searched throughout one sphere, of radius 3.5 Å about an O, so its forms lie at different places. At +1 it's a hydroxyl. At −1 it was searched as H⁻ on metal, and separately as a hydroxyl beside two electrons that metals trap within 4.2 Å of the H, and a level takes the lower of those in each method unless it says otherwise. That second search mostly began by drawing two metals together as the O between them made way, or by making room for a lone pair on any Sn, Sb or Ge. It had no learned potential, hops or settling, so how fast its form arises is unknown, and charge 0 wasn't started from it. A formation energy has the Fermi level at the conduction edge, counts O from ½O₂ and H from ½H₂ at rest, and has Kumagai and Oba's correction for a charge's images. A level (q/q′) is the Fermi level at which those charges tie. Levels are counted from the same method's conduction edge in the perfect cell, with its atoms at rest, so a negative one is in the gap and a positive one in the band. That edge is at Γ, from a 2×2×2 mesh. Electrons that spread over more than a quarter of the atoms are the band's, and give no value. Atoms' shares and charges, lengths and harmonic wavenumbers are r²SCAN's. A free energy adds the ideal gas and three modes for each atom that comes or goes, and no other change in the film's vibrations or edges. To see whether the glass itself had relaxed, each full shell's form was undone, with any missing O put back in the best of up to 25 holes. A form one hop away wasn't, and may include such a gain. It's the end of one of the lowest few hops, and others may end lower. A metal counts as bonded to O and to H within 2.6 and 2.35 Å for Sn. A bond to O is broken or made if it passes that by 0.15 Å on both sides. Coordinates are in Å from the O, the vacant site, the H or the middle of two H.", "film's_making": "The film is modelled by 6 cubic and periodic cells of 156 atoms, with no surface and no hydrogen of their own. They're fully oxidised (Sn at +4), so no cation dopes them, and they have no carriers. A learned potential cooled each from a melt, at 30 K/ps from 1,900 to 700 K, at no pressure. r²SCAN relaxed the cells to zero pressure, though a cube keeps a shear stress, mostly of 1 to 2 GPa, and aged them: it put a vacancy (neutral, and +2) or a proton at each O, or a hydride beside each metal atom, relaxed, undid that and relaxed again, and kept forms that were over 0.04 eV lower with no O–O or metal–metal bond. A wider search can still find lower ones. A sputtered or ALD film isn't made so, and its structure may differ.", "known_errors": "A random sample of defects was repeated, across some tens of amorphous oxides of In or Sn with various other cations. At the same structures, 34 r²SCAN levels differed in VASP by 0.03 eV, and 70 formation energies by 0.05 (root mean squares; 2 and 4% of the gap). From each method's conduction edge, 136 levels lay on average 0.53 eV higher in r²SCAN than in the RPA with G₀W₀'s edge, and 0.38 higher in HSE06 (20 and 14% of G₀W₀'s gap). DD-PBE0's and HISS's differed from the RPA's by 2 and 4% of it (root mean squares), though their gaps are 19 and 23% wider. None of those was a one-electron level, or that of a hydroxyl's own search. At 16 sites in ten oxides with other cations than In, Ga and Zn, about 50% more starts were added to r²SCAN's search for a hydroxyl at −1. Fourteen kept their energy within 0.05 eV. One came out 0.09 eV higher, and one 0.74 lower, which lowers its level by about a third of r²SCAN's gap. The following tests are of the same methods in amorphous In–Ga–Zn oxides. At 34 sites r²SCAN's search was repeated with twice the effort and another seed. Of their 60 forms, 49 kept their energy within 0.05 eV. Seven came out lower, by up to 0.4 eV (about 30% of r²SCAN's gap), and four higher, by up to 0.75. Forms in five compositions were relaxed again in cells eight times as large, in r²SCAN at the lower cutoff and with no new search. Some bare vacancies then gave their electrons to the band, and fell by 0.4 to 1.5 eV (30% of r²SCAN's gap or more), so the small cell can hold forms that a film wouldn't. They were all three neutral ones whose filled level lay within 0.3 eV of the conduction edge, three of 13 from there to 0.7, and seven of nine at +1 within 0.6, but none of 13 deeper forms. With electrons kept at the defect, 39 levels moved by 0.05 eV (root mean square; 4% of that gap), and 81 formation energies by 0.06, but 20 others, in which more than five atoms move over 0.5 Å, by 0.18 (15%). Those tests were made before the hydroxyl was searched at −1. With about twice the starts its energy stayed within 0.05 eV at 17 of 24 sites, fell at six, by up to 0.3 eV (about 25% of r²SCAN's gap), and rose at one, by 0.4. A site then also starts from the whole cell's other minima, which lowered about one in eight, by a median of 0.3 eV and up to 1.2. Others may be missed by as much. In cells eight times as large, 20 forms with two electrons trapped beside one H were relaxed again too. Five of the nine whose filled level lay over r²SCAN's conduction edge or within 0.3 eV of it gave them to the band, but none of 11 deeper ones. With their electrons kept, their levels moved by 0.05 eV (root mean square; 3% of r²SCAN's gap). With the hydroxyl, 13 r²SCAN levels differed in VASP by 0.02 eV (2% of the gap), and 11 lay on average 0.57 eV over the RPA's, HSE06's 0.36 over, DD-PBE0's 0.04 under and HISS's 0.06 over (19, 12, 1 and 2% of G₀W₀'s gap). The correction for images puts its whole charge at the H, which by a model of two point charges lowers its level by about 0.02 eV.", "lab_check": "Nothing that this method gives for defects in this film has been checked against measurements. Against six measured amorphous oxides with Sn or Mg, HSE06's gaps were on average 31% too narrow, and HISS's and DD-PBE0's 12 and 15% off (root mean squares). What follows is of the same method in oxides of In, Ga and Zn alone. We found no measured thermodynamic level or formation energy of this defect in an amorphous film, so those and their trends with composition are unchecked. r²SCAN and HSE06 make H a shallow donor in crystalline ZnO, In₂O₃ and β-Ga₂O₃, as H or muonium is observed to be, while DD-PBE0 and HISS put its (+1/−1) level 0.3 eV under β-Ga₂O₃'s conduction edge. In dense amorphous InGaZnO₄ each method makes the lowest H⁺ stabler than the lowest H⁻ up to the conduction edge, in all eight cells, and in HSE06 no neutral atom was stable at any of 58 sites, as measured carriers and muons imply. A hydroxyl beside two trapped electrons, which was searched after that check, is stabler than the cell's lowest H⁺ at the edge in one of them in DD-PBE0 and HISS, and in none in r²SCAN or HSE06. With no bar set, H⁻'s filled level there (at the 50 or so sites where it stood out from the valence band) was on average 27% shallower in HSE06 than a measured state that grows with H but may be OH's, and 3 to 6% deeper in HISS and DD-PBE0. Five of hydrogen's harmonic wavenumbers in crystalline ZnO and In₂O₃ were 5.3% from measured ones in r²SCAN (root mean square, with the stretches' anharmonicity taken out), which just misses our bar of 5%. HSE06's gap of amorphous InGaZnO₄ is 21% under measured ones, and DD-PBE0's and HISS's are 8 to 9% over.", "cell": {"atoms": "Sn52 O104", "side_Å": 12.63, "film's_density_g/cm³": 6.41}, "site": "cell 2, site 149, an O that was chosen at random, apart from its cell's others", "cell's_gap_eV": {"r²SCAN": 0.89, "HSE06": 1.85, "DD-PBE0": 2.64, "HISS": 2.8, "HSE06, relaxed": 1.91}, "calculated_static_permittivity_in_the_correction": 13.4, "charges": [{"charge": "+1", "starting_structures": "59, of which 19 went to another place or bonding", "hydrogen_is": "a hydroxyl", "hydrogen": [{"nearest_O_Å": 0.977, "next_O_Å": 2.17, "between_those_O_Å": 3.1, "nearest_O's_metals": "Sn at 2.16 Å (6 O), Sn at 2.20 Å (5 O), Sn at 2.48 Å (7 O)", "Bader_charge_e": 0.62}], "from_the_chosen_site_Å": 2.73, "film's_change": {"furthest_move": "O by 0.20 Å"}, "atoms_within_3.5_Å_xyz": "H 0.00 0.00 0.00; O -0.35 -0.75 0.52; O 0.75 1.99 -0.42; O 2.19 -0.37 -0.17; O -1.61 -0.47 -1.89; Sn -1.04 0.00 2.42; Sn -1.21 -2.15 -0.95; O -2.23 1.41 -0.33; O 1.05 0.31 2.49; Sn 1.75 -1.39 1.66; Sn -1.01 2.72 -1.20; O 0.76 -2.66 -1.51; Sn 2.38 1.50 -1.54; O 1.55 0.19 -2.96; O -1.50 1.99 2.34; O -0.41 -1.93 2.86", "H's_wavenumbers_cm⁻¹": [3564, 1058, 730], "formation_energy_eV": {"r²SCAN": -1.32, "HSE06": -1.22, "DD-PBE0": -0.89, "HISS": -0.92, "HSE06, relaxed": -1.19}, "of_which_the_images'_correction_in_r²SCAN_eV": 0.11, "to_add_for_a_free_energy_eV": {"for its H, against 0.05 bar of H₂": {"100 °C": 0.45}}}, {"charge": "0", "searched_without": "any start from the hydroxyl beside trapped electrons, which with one electron may be a form too, and the lowest", "starting_structures": "2, of which 2 gave electrons to the conduction band", "no_form": "r²SCAN found none here, and the hybrids weren't tried."}, {"charge": "−1", "searched_as": "H⁻ on metal", "starting_structures": "44, of which 3 went to another place or bonding and 25 gave electrons to the conduction band", "hydrogen_is": "H on metal", "hydrogen": [{"nearest_O_Å": 2.313, "its_metals": "Sn at 1.75 Å (6 O)", "Bader_charge_e": -0.34}], "from_the_chosen_site_Å": 2.41, "film's_change": {"furthest_move": "O by 0.41 Å"}, "atoms_within_3.5_Å_xyz": "H 0.00 0.00 0.00; Sn -0.57 -0.30 1.62; O -1.73 1.45 0.51; O 1.41 -1.13 1.49; O -1.85 -1.64 0.55; O 2.29 -0.57 -1.20; O 1.97 1.77 0.29; Sn -1.34 1.90 -1.33; O 0.35 1.35 -2.31; O 0.24 1.26 2.73; Sn 3.03 -0.17 0.61; O -2.03 0.24 -2.43; O -0.60 -2.14 -2.29; Sn -1.15 -3.20 -0.51", "H's_wavenumbers_cm⁻¹": [1675, 998, 658], "highest_filled_Kohn–Sham_level_with_over_8%_on_H,_where_near_or_over_the_valence_edge_eV": {"r²SCAN": -0.36, "HSE06": -1.06, "DD-PBE0": -1.82, "HISS": -1.77, "HSE06, relaxed": -1.2}, "formation_energy_eV": {"r²SCAN": 2.6, "HSE06": 2.48, "DD-PBE0": 2.13, "HISS": 2.12, "HSE06, relaxed": 2.42}, "of_which_the_images'_correction_in_r²SCAN_eV": 0.11, "a_lower_form_one_hop_away": {"hop": "H moves among the metals", "barrier_in_r²SCAN_eV": 0.69, "formation_energy_eV": {"r²SCAN": 2.29, "HSE06": 2.18, "DD-PBE0": 1.83, "HISS": 1.81, "HSE06, relaxed": 2.14}}, "to_add_for_a_free_energy_eV": {"for its H, against 0.05 bar of H₂": {"100 °C": 0.32, "250 °C": 0.44}}}, {"charge": "−1", "searched_as": "a hydroxyl beside two trapped electrons", "starting_structures": "122, of which 85 gave electrons to the conduction band, 4 trapped their charge elsewhere in the film and 12 went to another place or bonding", "hydrogen_is": "a hydroxyl", "hydrogen": [{"nearest_O_Å": 0.977, "next_O_Å": 2.0, "between_those_O_Å": 2.55, "nearest_O's_metals": "Sn at 2.11 Å (6 O), Sn at 2.18 Å (6 O)", "Bader_charge_e": 0.62}], "trapped_electrons": {"in_a_bond_or_lone_pair_whose_level_is_mixed_with_r²SCAN's_highest_valence_state,_or_lies_under_it": "Sn with 3 O (and gains 0.69 e), Sn with 4 O (and gains 0.42 e)", "closest_of_those_metals": "Sn–Sn at 2.79 Å, against 5.01 in the perfect film"}, "from_the_chosen_site_Å": 3.45, "film's_change": {"furthest_move": "Sn by 2.09 Å", "move_over_0.5_Å": "2 Sn", "bonds_broken": "3 Sn–O", "bonds_made": "3 Sn–O"}, "atoms_within_3.5_Å_xyz": "H 0.00 0.00 0.00; O -0.95 0.14 -0.19; O 0.32 -1.42 1.36; O 0.87 1.05 -1.88; Sn -1.64 -1.14 1.43; O 1.70 1.62 0.74; Sn -0.98 1.73 -1.59; O 2.43 -0.76 -0.79; Sn 1.62 -0.69 -2.55; O 0.03 -1.99 -2.70; Sn 2.63 1.91 -0.93; O 0.53 1.05 3.17; O -2.33 0.51 2.45; O -0.22 3.45 -0.37; Sn 1.04 -1.01 3.17", "H's_wavenumbers_cm⁻¹": [3552, 1136, 660], "trapped_electrons'_Kohn–Sham_level_eV": {"HSE06": -1.38, "DD-PBE0": -2.13, "HISS": -2.03, "HSE06, relaxed": -1.52}, "formation_energy_eV": {"r²SCAN": 1.28, "HSE06": 0.98, "DD-PBE0": 0.63, "HISS": 0.57, "HSE06, relaxed": 0.93}, "of_which_the_images'_correction_in_r²SCAN_eV": 0.11, "to_add_for_a_free_energy_eV": {"for its H, against 0.05 bar of H₂": {"100 °C": 0.45}}, "relaxed_at_+1,_in_r²SCAN_at_the_lower_cutoff": {"over_the_form_given_at_+1_eV": 0.15, "film's_furthest_atom_from_its_first_place_Å": 0.51}}], "level_(+1/−1)_from_the_conduction_edge_eV": {"r²SCAN": 1.3, "HSE06": 1.1, "DD-PBE0": 0.76, "HISS": 0.75, "HSE06, relaxed": 1.06}, "that_level_with_each_form_at_−1_eV": {"searched as H⁻ on metal": {"r²SCAN": 1.96, "HSE06": 1.85, "DD-PBE0": 1.51, "HISS": 1.52, "HSE06, relaxed": 1.81}, "searched as a hydroxyl beside two trapped electrons": {"r²SCAN": 1.3, "HSE06": 1.1, "DD-PBE0": 0.76, "HISS": 0.75, "HSE06, relaxed": 1.06}}, "that_level_with_the_lower_forms_one_hop_away_eV": {"r²SCAN": 1.3, "HSE06": 1.1, "DD-PBE0": 0.76, "HISS": 0.75, "HSE06, relaxed": 1.06}, "stable_charge_at_the_conduction_edge,_before_any_hop": {"r²SCAN": "+1", "HSE06": "+1", "DD-PBE0": "+1", "HISS": "+1", "HSE06, relaxed": "+1"}, "those_methods_agree_on_it": true, "note_on_the_runs": "A run of rough relaxations has up to four, with the time of all and the steps of the longest.", "run_times": ["rough r²SCAN relaxations of a search, in our DFT code, 65 runs (156 to 157 atoms): 72 to 3,297 s each on 4 vCPUs (AMD EPYC, Intel Xeon).", "relaxations with a learned potential, and not DFT, 2 runs (157 atoms): 5 to 6 s each on one shared H100.", "r²SCAN relaxation and single point, in our DFT code, 4 runs (156 to 157 atoms): 168 to 312 s each on 8 vCPUs (AMD EPYC, Intel Xeon).", "single points in HSE06, DD-PBE0, HISS, with the search for lower states, in our DFT code, 4 runs (156 to 157 atoms): 40 to 57 s each on one H100.", "HSE06 relaxation and single point, in our DFT code, 4 runs (156 to 157 atoms): 20 to 27 s each on one H100.", "r²SCAN force constants by finite differences, in our DFT code, 3 runs (157 atoms): 194 to 952 s each on 8 vCPUs (AMD EPYC, Intel Xeon).", "the molecule H₂ in each method, in our DFT code (2 atoms): 61 s on one H200.", "single points in r²SCAN, HSE06, DD-PBE0, HISS, with the search for lower states, in our DFT code (156 atoms): 4,102 s on 32 vCPUs (Intel Xeon).", "single points in HSE06, with the search for lower states, in our DFT code (156 atoms): 39 s on one H100."]}